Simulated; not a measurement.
{"formula": "V5Cr", "space_group": "Cmmm", "property": "optical response and colour of a metal", "method": {"name": "r²SCAN", "program": "dft", "known_error": "In our tests on 21 metals, its reflectance near 633 nm missed the measured one by 4 percentage points in the median, but by 19 to 28 in copper, TiN and AuAl₂, and in an earlier test by 38 in VN."}, "notes": ["The spectrum is that of independent particles, without local fields or spin–orbit coupling. The free electrons' damping isn't calculated, but taken as 0.1 eV. The transitions between bands are smeared by 0.1 eV, and their lifetimes, which would smooth peaks and dips, are left out.", "A reflectance is a flat surface's at normal incidence, and the colour is that of its mirror reflection in daylight. They and ε are means over polarisations. The film is free-standing and has that mean ε, and the sunlight is AM1.5G. The sphere is far smaller than the wavelength, and a value for a range is a mean over photon energy. The dip is the lowest clear local minimum from 390 to 750 nm, and its place is only rough.", "These are the figures of the magnetic order that is given, and can change much with that order. The plasma energy and colour can be far off if the moments are false.", "The lowest plasmon is taken as the first energy at which ε₁ rises through zero with an ε₂ under 2, or under 5 if that zero is sharp. The strongest peak of energy loss can lie far higher. Over 8 eV ε₁ often grazes zero, so the plasmon can be many eV wide, and another zero could have counted. Its energy hasn't been tested against measurement.", "The remaining notes are on the crystal's structure and ground state.", "r²SCAN puts the magnetic metals Cr, Fe and Co too low in energy beside many of their compounds, so one that has been made can seem unstable, most of all where that element is among its competing phases.", "r²SCAN can give a metal moments that are too large, or that the real one lacks, and can choose the wrong order."], "caution": "The crystal's structure or ground state is in some doubt; see the notes after the results.", "structure": {"cell": {"a": 4.077, "b": 8.896, "c": 4.282}, "sites": [["V", "2a", 0, 0, 0], ["V", "4i", 0, 0.3358, 0], ["V", "4j", 0, 0.1617, 0.5], ["Cr", "2c", 0.5, 0, 0.5]], "relaxed_in": "r²SCAN", "starting_structure": "a calculated one from the Alexandria database"}, "values": {"unscreened_plasma_energy_of_free_electrons_eV": 6.18, "least_unscreened_plasma_energy_over_polarisations_eV": 5.48, "polarisation_of_plasmon_and_onset": "along c", "lowest_plasmon_eV": 10.33, "interband_onset_eV": null, "reflectance_percent": {"450 nm": 52, "550 nm": 56, "633 nm": 55, "650 nm": 55}, "permittivity_at_633_nm": {"ε1": 2.7, "ε2": 25}, "dip_in_reflectance": {"wavelength_nm": 430, "reflectance_percent": 52}, "interband_ε2": {"0.5 eV": 77, "0.75 eV": 37, "1 eV": 21, "1.25 eV": 19, "1.5 eV": 21, "2 eV": 24, "3 eV": 23, "5 eV": 8.0}, "colour_CIELAB": {"L*": 79, "a*": -2, "b*": 3, "C*": 3}, "sunlight_absorbed_by_an_opaque_piece_percent": 36, "daylight_through_a_10_nm_film_percent": 17, "width_of_hyperbolic_range_eV": 0.0, "absorption_of_a_small_sphere_in_water_um2_per_um3": {"400 to 700 nm": 10, "700 to 1350 nm": 5.3}, "mean_interband_ε2_from_800_to_2500_nm": 30}, "ground_state": {"method": "r²SCAN", "program": "dft", "energy_above_hull_meV_per_atom": 20, "magnetic_order": "ferrimagnetic", "kind_of_order_is_decided_in_this_method": false}, "notes_on_the_results": {"notes": ["The free electrons' plasma energy is 6.18 eV (6.2 along a, 5.5 along b and 6.8 along c). The plasmon is given for light polarised along c, where the crystal conducts best. That polarisation's ε₁ first rises through zero at 1.65 eV, but with an ε₂ of 21 that is too damped to count as a plasmon. The lowest zero that is sharp, or has little loss, is the plasmon at 10.33 eV.", "Up to 8 eV, the mean ε₂ of the transitions between bands has local peaks of 30 at 3.5 eV and 7.2 at 7.2 eV. For light polarised along c, the ε₂ of the transitions between bands is already over 1 at 0.3 eV, the lowest energy that is looked at, so no onset is given. A clear window, in which it stays under 1 just above the plasmon, is looked for only where the plasmon lies under 5 eV.", "At 633 nm, depending on the polarisation, it reflects 57% along a, 55% along b and 54% along c, a contrast of 2 points by the unrounded values.", "The absorption of a small sphere of it in water has no strong, clear peak between 0.5 and 5 eV, but rises to 28 μm² per μm³ by 5 eV. The sphere's plasmon needs ε₁ near −3.5 and a small ε₂.", "From 3.39 eV to 3.52 eV, ε₁ is negative for one polarisation and positive for another, and that is the widest of several such stretches. But to count as hyperbolic it has to be larger in size than ε₂ in both, and no such range is 0.05 eV wide. Within that stretch it comes nearest at 3.46 eV, where ε is 1.9 + 32i along a, 0.96 + 30i along b and −1.6 + 28i along c.", "The remaining notes are on the crystal's structure and ground state.", "The magnetic order is undecided, since the lowest states are too close to rank with confidence."]}, "run_times": {"this_property": ["r²SCAN single point with independent-particle optics (6 atoms, 1,152 k-points, 288-point k-mesh for the optics, 98 bands, k·p interpolation between the k-points, spin-polarised): 4.0 min on 4 vCPUs (Intel Xeon)."]}}